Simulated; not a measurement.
{"formula": "NiO2", "space_group": "P-3m1", "property": "point defect", "of": {"defect": "interstitial Li"}, "method": {"name": "r²SCAN+rVV10 supercell at one k-point, searched from several starting structures in PBEsol, corrected for its size, and set against HSE06's band edges", "program": "VASP 6.6.1, with our DFT code for the band edges and the permittivity, and pydefect 0.10.1 for the correction"}, "notes": ["Charges from +1 to −1 were calculated, in a supercell of 72 atoms whose images lie 9.6 Å apart. There, at one mean-value k-point, away from Γ, VASP relaxed nine defect structures with PBEsol, and then, with r²SCAN+rVV10, the best at each charge that the defect held. A relaxation stops, often at its first step in the second functional, once it is predicted to gain under 4 meV more in the first or 8 meV in the second, and that gain is counted. One that runs out of steps may have up to 50 meV left. The size correction (after Kumagai and Oba) uses a static permittivity of 4.5 to 17.9 by axis.", "By these energies the crystal can't form from O₂ at 1000 K and 1 bar (−1.10 eV for O), so, of the growths that its competing phases allow, the one that needs the least of that gas is taken, whether or not it is the best. These energies put the crystal 8 meV per atom above its competing phases of other formulas, which is within the functional's error, so it is taken as level with them, which narrows the chemical potentials' range or fixes them. From its element at 0 K, whatever else that would form, it costs 4.07 eV less.", "This method can miss carriers that trap themselves on low-spin Co in its oxides, so it may miss one on Ni here, and a shallow level may in truth be deep.", "The remaining notes are on the crystal's structure and ground state.", "The gap in r²SCAN+rVV10 is typically 20 to 30% too narrow, by our tests."], "values": {"host_band_gap_eV": 2.48, "stable_charges": [1, 0], "transition_levels": [{"charges": "+1/0", "above_valence_band_eV": 2.4, "below_conduction_band_eV": 0.09, "kind": "shallow donor"}], "formation_energy_with_fermi_level_at_valence_band_top_eV": {"+1": -1.44, "0": 0.96}, "formation_energy_with_fermi_level_in_mid_gap_eV": -0.2, "growth_for_these_energies": {"chemical_potentials_from_elements_at_0_K_eV": {"Li": -4.07}, "in_equilibrium_with": ["the phases into which the crystal would decompose, in its place", "solid Ni₂O₃ (structure by analogy)", "solid LiNi₂O₄ from the Materials Project"]}}, "structure": {"cell": {"a": 2.772, "c": 4.335}, "sites": [["Ni", "1a", 0, 0, 0], ["O", "2d", "1/3", "2/3", 0.2168]], "relaxed_in": "r²SCAN+rVV10", "starting_structure": "a guess, made by putting other elements into another crystal's structure, and relaxing or resizing it with learned potentials"}, "ground_state": {"method": "r²SCAN+rVV10", "program": "our DFT code", "energy_above_hull_meV_per_atom": 19, "magnetic_order": "none"}, "notes_on_the_results": {"notes": ["Aligned by the mean electrostatic potential, HSE06's valence-band top lies 0.80 eV below r²SCAN+rVV10's, and its conduction-band bottom 0.49 eV above r²SCAN+rVV10's, whose gap is 1.19 eV with the supercell's settings. Unless it is said below, a deep level stays put while those edges move, so its depth changes by that edge's shift.", "The level (+1/0) is shallow: no deeper state of its electron was found by a search that began in PBEsol, and a hydrogen-like model with a calculated band mass of 0.8 free-electron masses binds it by roughly 0.085 eV.", "At a charge of +1, it has 6 O at 2.04 Å and 2 Ni at 2.37 Å.", "With the Fermi level less than 1.44 eV above the valence-band top its energy is below zero, so it would form until it had pushed the Fermi level back.", "Only its likeliest places were calculated, so a lower one may have been missed. Only the nearest neighbours are listed, so longer bonds may be left out. The host's Ni may turn high-spin beside a defect, which wasn't sought, so lower states may have been missed. In such a compound of Ni, HSE06's gap may be too wide as well as too narrow, and the levels' depths err with it. The edges' error also passes into the formation energies of charged states, and of those with a shallow or localised carrier.", "The remaining notes are on the crystal's structure and ground state.", "The crystal's relaxation began in space group C2/m with 3 atoms in the primitive cell, and ended within 0.03 Å of the higher symmetry of space group P-3m1."], "on_the_method": {"known_error": "This sort of defect wasn't checked systematically, but donors' levels deeper than 0.1 eV were 0.4 eV from measured ones on average, and anion vacancies' 0.6 eV; formation energies were 0.5 eV off for Schottky and Frenkel pairs, nearly all in halides, and a like calculation of neutral oxygen vacancies was 0.8 eV off."}}, "run_times": {"this_property": ["Our DFT code, r²SCAN single point, 2 runs (3 atoms): 4 s (288 k-points) and 8 s (1,296 k-points) on 4 vCPUs (AMD EPYC).", "Our DFT code, r²SCAN single point with band energies, 4 runs (3 atoms): from 4 s (288 k-points, bands at 54 k-points) to 8 s (288 k-points, bands at 518 k-points) on 4 vCPUs (AMD EPYC), summing to 23 s.", "Our DFT code, HSE06 single point with band energies (3 atoms, 600 k-points, bands at 7 k-points): 34 s on 16 vCPUs (AMD EPYC).", "Our DFT code, r²SCAN DFPT Γ-point phonons, permittivity and Born charges with their ground state (3 atoms, 726 k-points, 864-point k-mesh for the field's response in a reduced basis, 2,048-point k-mesh for the sum of the electric susceptibility): 57 s on 16 vCPUs (AMD EPYC).", "pydefect, finite-size charge corrections, 9 runs: 2 to 3 s each on 4 vCPUs (AMD EPYC), summing to 21 s.", "Its runs, timed or not, include those on the perfect crystal, and any on an element, but not those behind its hull of competing phases."]}}